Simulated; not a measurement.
{"formula": "AuInF6", "space_group": "P4_12_12", "property": "relaxed structure and formation energy", "method": {"name": "r²SCAN", "program": "our DFT code", "known_error": "On oxides and halides in our tests, it missed measured formation enthalpies by 0.07 eV per atom and volumes by 1% on average. Its competing phases and elements may have used any of our builds. Put on one zero, their energies agreed within 0.13 meV per atom in nine of ten, but about one magnetic run in fifty ended in another state."}, "notes": ["A learned potential took the relaxation's first steps, and DFT finished it. No distortion of lower symmetry was looked for, except any that an order of spins or orbitals brings, so the crystal may be unstable against one.", "The values with spin–orbit coupling rest on a further run, with no atom moved. All the others leave it out. In our tests on six compounds, our DFT code and VASP differed by 0.01 eV per atom on average in the coupling's effect on the formation energy.", "The hull is built from a list of measured and predicted phases of these elements, in the same method. Most of those were relaxed by a learned potential and then loosely by DFT, which in a few left the potential's cell as it was.", "In our tests the cohesive energies of 22 transition metals missed by 0.4 eV per atom on average, and a compound carries its elements' errors in proportion.", "A label such as F1 counts that element's sites, in the structure's order.", "The formation energy is relative to fcc Au, tetragonal In and F₂ molecules.", "Our list of phases has no other structure of this formula, so none was compared.", "In our tests on compounds of Rh, Ir, Pd, Pt or Au with oxygen or a halogen, the gap in r²SCAN was typically 30 to 50% narrower than HSE06's, which may itself be too wide.", "With spin–orbit coupling a gap in r²SCAN is usually too narrow, so it needn't be nearer the real one than the gap without."], "caution": "Some of these results are doubtful; see the notes after them.", "values": {"formation_energy_eV_per_atom": -1.984, "energy_above_hull_meV_per_atom": 0, "cohesive_energy_eV_per_atom": 3.37, "band_gap_eV": 3.0, "gap_is_direct": false, "least_direct_gap_eV": 3.03, "density_g_per_cm3": 6.46, "volume_Å3_per_atom": 13.69, "magnetic_order": "none", "formation_energy_with_spin_orbit_eV_per_atom": -1.997, "band_gap_with_spin_orbit_eV": 2.83, "least_direct_gap_with_spin_orbit_eV": 2.86, "dimensions_of_bonding": 3, "is_polar": false, "nearest_neighbours_Å": {"Au–F": 1.92, "In–F": 2.04}, "neighbours": {"Au": "4 F (1 at 1.92, 1 at 1.93 and 2 at 1.94 Å) [AuF₄ square, angles 83 to 93°]", "In": "8 F at 2.04 to 2.49 Å [InF₈ triangular dodecahedron]", "F1 and F6": "2 In at 2.04 to 2.10 Å (150 to 166° apart)", "F2": "2 In at 2.07 Å (178° apart)", "F3, F4, F5 and F7": "1 Au at 1.92 to 1.94 Å and 1 In at 2.27 to 2.49 Å (Au–F–In 102 to 133°)"}, "shortest_distances_of_other_pairs_Å": {"Au–In": 3.44, "Au–Au": 3.96}, "lowest_mixture_of_other_formulas": [{"formula": "AuF3", "space_group": "P6_122", "share_of_atoms": 0.5, "formation_energy_eV_per_atom": -1.152, "structure_is_from": "the Materials Project"}, {"formula": "InF3", "space_group": "R-3c", "share_of_atoms": 0.5, "formation_energy_eV_per_atom": -2.804, "structure_is_from": "the Materials Project"}], "energy_above_that_mixture_meV_per_atom": -6}, "structure": {"cell": {"a": 5.661, "c": 27.334}, "sites": [["Au", "8b", 0.0082, 0.1693, 0.1175], ["In", "8b", 0.1647, 0.6706, 0.4839], ["F", "4a", 0.149, 0.149, 0], ["F", "4a", 0.5783, 0.5783, 0], ["F", "8b", 0.0069, 0.5653, 0.6625], ["F", "8b", 0.0215, 0.1769, 0.8297], ["F", "8b", 0.0346, 0.8935, 0.0763], ["F", "8b", 0.0547, 0.6172, 0.9991], ["F", "8b", 0.1622, 0.3304, 0.3178]], "relaxed_in": "r²SCAN", "before_relaxation": {"source": "a guess, made by putting other elements into another crystal's structure, and relaxing or resizing it with learned potentials", "space_group": "P4_12_12", "cell": {"a": 5.673, "c": 27.549}, "sites": [["Au", "8b", 0.0099, 0.1754, 0.1181], ["In", "8b", 0.1582, 0.6639, 0.4848], ["F", "4a", 0.154, 0.154, 0], ["F", "4a", 0.5861, 0.5861, 0], ["F", "8b", 0.0165, 0.5645, 0.6639], ["F", "8b", 0.0257, 0.1742, 0.8292], ["F", "8b", 0.0486, 0.9024, 0.0768], ["F", "8b", 0.0618, 0.6239, 0.9988], ["F", "8b", 0.1524, 0.3367, 0.3182]]}}, "notes_on_the_results": {"notes": ["Through its 4 F, Au shares an edge with 1 In, and corners with 2 In. Through its 8 F, In shares an edge with 1 Au, and corners with 2 Au and 4 In.", "The relaxed crystal is itself among the listed phases, one built by analogy with a form of TlAuF₆.", "No moments survive from a start with parallel spins.", "The band gap is indirect, from M to a point near k = (0.43, 0, 0). The least direct gap lies at a point near k = (0.38, 0.38, 0). Here k is in the reciprocal axes of the conventional cell.", "Its band edges weren't searched for again with spin–orbit coupling, so its gap with that may be too wide."]}, "run_times": {"relaxation_and_ground_state": ["The learned potential PET-MAD, first guess at the structure, which DFT may not use (64 atoms): 14 s on 4 vCPUs (Intel Xeon).", "Our DFT code, r²SCAN single point, 2 runs (64 atoms): 43 s (16 k-points, spin-polarised) and 44 s (50 k-points) on 16 vCPUs (Intel Xeon).", "Our DFT code, r²SCAN single point (64 atoms, 16 k-points): 50 s on 4 vCPUs (Intel Xeon).", "Our DFT code, r²SCAN relaxation (64 atoms, 16 k-points, 6 steps): 38 s on 16 vCPUs (Intel Xeon).", "Our DFT code, r²SCAN single point with band energies, 3 runs (64 atoms, 16 k-points): from 36 s (bands at 7 k-points) to 55 s (bands at 26 k-points) on 16 vCPUs (Intel Xeon), summing to 2.2 min.", "Our DFT code, r²SCAN+SOC single point with band energies (64 atoms, 16 k-points, bands at 12 k-points): 2.6 min on 16 vCPUs (Intel Xeon).", "Together these used 1.9 vCPU-hours."]}}